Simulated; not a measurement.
{"reaction": "TeF → Te + F", "what": "Loss of F from tellurium monofluoride as a radical, in the gas", "about": "Each species is calculated as one uncharged molecule in vacuum, in its lowest form found, whatever its form in a real solid, liquid or vapour. Molecules are chosen to fill series, and some have never been made.", "series": ["Loss of F from MF as a radical, in the gas", "Loss of X from TeX as a radical, in the gas"], "method": {"program": "The DFT code, in Gaussian basis sets, with all electrons and scalar relativity (X2C).", "structures": "Shapes, conformers and spins were searched with the learned potential OrbMol-v2. The lowest few of each spin were then relaxed in PBE0-D3(BJ), which also gave the harmonic vibrations. That used x2c-TZVPPall on C and H, and the energies' basis on other atoms.", "energies": "Single points on those structures, each with a search for lower electronic states, in x2c-TZVPPall (quadruple zeta from K on) with added diffuse functions, and with no counterpoise correction. Open shells are unrestricted, and so is a singlet where that lowers it. Each species has the spin that is lowest in ωB97M-V, which is the main method. ωB97M(2) is a double hybrid.", "CCSD(T)": "On restricted Hartree–Fock orbitals, in x2c-TZVPPall, plus MP2's change on going to x2c-QZVPPall with added diffuse functions. Hf to Hg instead have cc-pwCVTZ-PP and cc-pwCVQZ-PP, with core potentials. The valence is correlated, with any shells just under it, and the rest is frozen. It isn't extrapolated to a complete basis.", "thermal_terms": "An ideal gas at 1 bar, of rigid rotors with PBE0-D3(BJ)'s unscaled harmonic vibrations. The entropy of modes under about 100 cm⁻¹ is damped by Grimme's formula. Only one conformer counts, so entropies and free energies of floppy molecules are rough. All the methods share these terms, and the spin–orbit shift.", "charges_and_bond_orders": "Intrinsic charges and spin populations come from the DFT code's own form of intrinsic atomic orbitals, and bond orders are Wiberg–Mayer indices in similar orbitals.", "spin_orbit_coupling": "Only degenerate radicals' first-order lowering is counted, from their PBE0 orbitals, or for a free atom from the DFT code's built-in PBE atom."}, "check_against_measurements": "On 36 measured main-group bond enthalpies (nearly all to H, halogens or alkyls, and none of them to Ga or In), ωB97M-V is off by a mean of 10 kJ/mol (3.1%), and passes the marks that were set beforehand. Its changes between like molecules are 18% off, and 40 of the 40 clear ones have the right sign. The other methods' mean errors are PBE0-D3(BJ) 4.7% on 39, r²SCAN-D4 5.4% on 39, ωB97M(2) 3.3%, CCSD(T) 3.3% on 38. Cases that the two ωB97M functionals were probably fitted to don't count for those.", "check_of_the_search": "Of 139 random reactions that were searched again, with 2.5 times the effort and other random starts, 0 of 263 species and 2 of 32 saddles came out over 4 kJ/mol lower. The largest fall in a barrier was 41 kJ/mol (13%). The reaction enthalpies moved by a mean of 0.1 kJ/mol (0.04%). That leaves out 1 whose repeat hadn't ended.", "doubts": ["TeF has a degenerate ground state, whose spin–orbit lowering (about 22 kJ/mol to first order) is treated only roughly, and may be missed in part or wholly. Every method shares that error.", "Te has a degenerate ground state, whose spin–orbit lowering (about 27 kJ/mol to first order) is treated only roughly, and may be missed in part or wholly. Every method shares that error."], "products_less_reactants": {"enthalpy_at_298_K_kJ_per_mol": {"ωB97M-V": 344.8, "PBE0-D3(BJ)": 338.8, "r²SCAN-D4": 347.2, "ωB97M(2)": 343.1, "CCSD(T)": 332.9}, "agreement": "The 5 values agree on its sign. They span 14 kJ/mol, or 4% of ωB97M-V's.", "its_parts_kJ_per_mol": {"ωB97M-V electronic energy": 350.8, "spin–orbit shift": -5.8, "PBE0-D3(BJ) zero-point energy": -3.8, "heating to 298 K": 3.7}, "PBE0-D3(BJ)_entropy_at_298_K_J_per_mol_K": 100, "ωB97M-V_Gibbs_energy_at_1_bar_kJ_per_mol": {"298 K": 315, "500 K": 294, "700 K": 273}, "D3(BJ)_dispersion's_part_of_PBE0's_value_kJ_per_mol": 1.3}, "the_broken_bond_in_PBE0-D3(BJ)": {"ligand": "F", "distances_Å": {"Te–F": 1.904}, "bond_order": 0.76, "relaxed_force_constant_N_per_m": 392, "ligand's_intrinsic_charge_e": -0.54, "ligand's_Bader_charge_e": -0.66, "electronic_energy_to_part_the_unrelaxed_fragments_kJ_per_mol": 344, "their_relaxation_afterwards_kJ_per_mol": {"the rest": 0, "the ligand": 0}}, "ceilings_on_the_rate": {"method": "A rough ceiling, as no path was searched: the equilibrium constant, times the rate at which the two products would rejoin if every collision of hard spheres 5 Å across did so, and at most kT/h. A barrier to rejoining, a change of spin or the need to line up makes the real rate lower, perhaps by powers of ten. It's the forward rate alone, in the high-pressure limit, so a small molecule at a reactor's pressure can be far slower, and a surface far faster. The rates aren't checked against measurements, and an error of 10 kJ/mol changes one 8-fold at 300 °C. The methods share their entropies, whose error can be tenfold too, and isn't in the spread.", "200 °C": {"log10_of_the_rate_per_s": {"ωB97M-V": -22.8, "PBE0-D3(BJ)": -22.2, "r²SCAN-D4": -23.1, "ωB97M(2)": -22.7, "CCSD(T)": -21.5}, "spread_across_methods_in_powers_of_ten": 1.6, "in_ωB97M-V": {"set_by": "the products' parting", "ΔH_kJ_per_mol": 346, "log10_of_the_prefactor_of_exp(−ΔH/RT)_per_s": 15.4}}, "300 °C": {"log10_of_the_rate_per_s": {"ωB97M-V": -16.2, "PBE0-D3(BJ)": -15.7, "r²SCAN-D4": -16.4, "ωB97M(2)": -16.1, "CCSD(T)": -15.1}, "spread_across_methods_in_powers_of_ten": 1.3, "in_ωB97M-V": {"set_by": "the products' parting", "ΔH_kJ_per_mol": 347, "log10_of_the_prefactor_of_exp(−ΔH/RT)_per_s": 15.4}}, "400 °C": {"log10_of_the_rate_per_s": {"ωB97M-V": -11.5, "PBE0-D3(BJ)": -11.1, "r²SCAN-D4": -11.7, "ωB97M(2)": -11.4, "CCSD(T)": -10.6}, "spread_across_methods_in_powers_of_ten": 1.1, "in_ωB97M-V": {"set_by": "the products' parting", "ΔH_kJ_per_mol": 348, "log10_of_the_prefactor_of_exp(−ΔH/RT)_per_s": 15.4}}}, "species": [{"species": "TeF", "name": "tellurium monofluoride", "formula": "FTe", "spin": "doublet", "⟨S²⟩_in_ωB97M-V": 0.753, "starts_relaxed": {"by the learned potential": 8, "by DFT, until clearly higher": 1}, "in_PBE0-D3(BJ)": {"bonds_to_the_centre": [{"ligand": "F", "count": 1, "distances_Å": {"Te–F": 1.904}, "bond_order": 0.76, "relaxed_force_constant_N_per_m": 392, "ligand's_intrinsic_charge_e": -0.54}], "centre's_charge_e": {"intrinsic": 0.54, "Bader": 0.66}, "centre's_intrinsic_spin_population": 0.95, "dipole_moment_D": 1.94, "highest_filled_level_eV": -6.52, "orbital_gap_eV": 2.22, "zero_point_energy_kJ_per_mol": 3.8, "entropy_at_298_K_J_per_mol_K": 242, "strongest_harmonic_infrared_bands_[cm⁻¹,km/mol]": [[634, 74]], "atoms_Å": "Te 0.000 0.000 0.000; F -1.590 0.253 1.015"}}, {"species": "Te", "name": "tellurium atom", "formula": "Te", "spin": "triplet", "⟨S²⟩_in_ωB97M-V": 2.003, "spins_tried": ["singlet", "triplet"], "electronic_energies_of_other_low_spins_over_this_one_kJ_per_mol": {"broken-symmetry singlet (a mixture of spins, with ⟨S²⟩ = 1.01 in ωB97M-V)": {"ωB97M-V": 29.7, "PBE0-D3(BJ)": 32.4, "r²SCAN-D4": 31.2, "ωB97M(2)": 35.5}}, "in_PBE0-D3(BJ)": {"centre's_intrinsic_spin_population": 2.0, "dipole_moment_D": 0.0, "highest_filled_level_eV": -6.29, "orbital_gap_eV": 2.26, "zero_point_energy_kJ_per_mol": 0.0, "entropy_at_298_K_J_per_mol_K": 183, "atoms_Å": "Te 0.000 0.000 0.000"}}, {"species": "F", "name": "fluorine atom", "formula": "F", "smiles": "[F]", "spin": "doublet", "⟨S²⟩_in_ωB97M-V": 0.752}], "run_times": ["search over shapes, conformers and spins, with the learned potential OrbMol-v2 (2 atoms): 6 s on 4 vCPUs (AMD EPYC).", "PBE0-D3(BJ) relaxations and vibrations, in the DFT code, 3 runs (1 to 2 atoms): 4 to 43 s each on 4 vCPUs (AMD EPYC).", "single points in four functionals, with PBE0's charges and bond orders, in the DFT code, 4 runs (1 to 2 atoms): 3 to 36 s each on 4 vCPUs (AMD EPYC).", "PBE0 single points without and with spin–orbit coupling, in the DFT code, 3 runs (1 to 2 atoms): 3 to 11 s each on 4 vCPUs (AMD EPYC).", "CCSD(T) in a triple-zeta basis, and MP2 in a quadruple-zeta one, in the DFT code, 3 runs (1 to 2 atoms): 4 to 16 s each on 4 vCPUs (AMD EPYC).", "PBE0-D3(BJ) single points of the two unrelaxed fragments, in the DFT code (1 atoms): 5 s on 4 vCPUs (AMD EPYC)."]}